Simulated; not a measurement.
{"formula": "CaPtInGa", "space_group": "Cmc2_1", "property": "relaxed structure and formation energy", "method": {"name": "r²SCAN", "program": "our DFT code", "known_error": "On alloys and other crystals with few anions or none in our tests, it missed measured formation enthalpies by 0.05 eV per atom and volumes by 1.5% on average. Its competing phases and elements may have used any of our builds. Put on one zero, their energies agreed within 0.13 meV per atom in nine of ten, but about one magnetic run in fifty ended in another state."}, "notes": ["A learned potential took the relaxation's first steps, and DFT finished it. No distortion of lower symmetry was looked for, except any that an order of spins or orbitals brings, so the crystal may be unstable against one.", "The values with spin–orbit coupling rest on a further run, with no atom moved. All the others leave it out. In our tests on six compounds, our DFT code and VASP differed by 0.01 eV per atom on average in the coupling's effect on the formation energy.", "The hull is built from a list of measured and predicted phases of these elements, in the same method. Most of those were relaxed by a learned potential and then loosely by DFT, which in a few left the potential's cell as it was.", "In our tests the cohesive energies of 22 transition metals missed by 0.4 eV per atom on average, and a compound carries its elements' errors in proportion.", "The states at the Fermi level are averaged over about 0.1 eV.", "The formation energy is relative to fcc Ca, fcc Pt, tetragonal In and α-Ga."], "values": {"formation_energy_eV_per_atom": -0.818, "energy_above_hull_meV_per_atom": 22, "cohesive_energy_eV_per_atom": 4.07, "band_gap_eV": 0.0, "states_at_fermi_level_per_eV_per_atom": 0.4, "unenhanced_sommerfeld_coefficient_mJ_per_K2_per_mol_of_atoms": 0.95, "density_g_per_cm3": 8.36, "volume_Å3_per_atom": 20.83, "magnetic_order": "none", "formation_energy_with_spin_orbit_eV_per_atom": -0.807, "band_gap_with_spin_orbit_eV": 0.0, "states_at_fermi_level_with_spin_orbit_per_eV_per_atom": 0.4, "dimensions_of_bonding": 3, "is_polar": true, "nearest_neighbours_Å": {"Pt–Ga": 2.65, "Pt–In": 2.73, "Ca–Pt": 2.96}, "neighbours": {"Ca": "3 Pt (1 at 2.96 and 2 at 3.12 Å), 5 Ga (2 at 3.16, 1 at 3.21 and 2 at 3.59 Å) and 5 In (2 at 3.26, 2 at 3.32 and 1 at 3.35 Å)", "Pt": "3 Ga (1 at 2.65 and 2 at 2.66 Å), 3 In (1 at 2.73 and 2 at 2.77 Å) and 3 Ca (1 at 2.96 and 2 at 3.12 Å)", "In": "3 Pt (1 at 2.73 and 2 at 2.77 Å), 4 Ga (1 at 2.93, 1 at 3.09 and 2 at 3.19 Å) and 5 Ca (2 at 3.26, 2 at 3.32 and 1 at 3.35 Å)", "Ga": "3 Pt (1 at 2.65 and 2 at 2.66 Å), 4 In (1 at 2.93, 1 at 3.09 and 2 at 3.19 Å) and 5 Ca (2 at 3.16, 1 at 3.21 and 2 at 3.59 Å)"}, "shortest_distances_of_other_pairs_Å": {"Ca–Ca": 3.99}, "lowest_mixture_of_other_formulas": [{"formula": "CaPtGa2", "space_group": "Cmcm", "share_of_atoms": 0.5, "formation_energy_eV_per_atom": -0.853, "structure_is_by_analogy": true}, {"formula": "CaPtIn2", "space_group": "Cmcm", "share_of_atoms": 0.5, "formation_energy_eV_per_atom": -0.824, "structure_is_from": "the Materials Project"}], "energy_above_that_mixture_meV_per_atom": 21}, "structure": {"cell": {"a": 4.349, "b": 10.377, "c": 7.385}, "sites": [["Ca", "4a", 0, 0.0729, 0], ["Pt", "4a", 0, 0.2118, 0.4784], ["In", "4a", 0, 0.3685, 0.1815], ["Ga", "4a", 0, 0.3429, 0.7868]], "relaxed_in": "r²SCAN", "before_relaxation": {"source": "a calculated one from the Open Quantum Materials Database", "space_group": "Cmc2_1", "cell": {"a": 4.381, "b": 10.428, "c": 7.483}, "sites": [["Ca", "4a", 0, 0.0733, 0], ["Pt", "4a", 0, 0.2122, 0.4774], ["In", "4a", 0, 0.3701, 0.1822], ["Ga", "4a", 0, 0.3429, 0.7858]]}}, "notes_on_the_results": {"notes": ["The crystal lies 22 meV per atom above another structure of this formula, one from OQMD in space group C2/m. That structure has a formation energy of −0.839 eV per atom and 20.9 Å³ per atom, and is listed with 8 atoms in its primitive cell. On its own mesh of k-points, that structure's gap is zero in r²SCAN.", "No moments survive from a start with parallel spins."]}, "run_times": {"relaxation_and_ground_state": ["The learned potential PET-MAD, first guess at the structure, which DFT may not use (8 atoms): 12 s on 4 vCPUs (AMD EPYC).", "Our DFT code, r²SCAN single point, 4 runs (8 atoms): from 13 s (72 k-points, spin-polarised) to 28 s (540 k-points) on 4 vCPUs, summing to 77 s.", "Our DFT code, r²SCAN relaxation, 2 runs (8 atoms, 5 steps): 11 s (240 k-points) and 15 s (540 k-points) on 16 vCPUs (AMD EPYC).", "Our DFT code, r²SCAN single point with band energies (8 atoms, 288 k-points, bands at 244 k-points): 15 s on 16 vCPUs (AMD EPYC).", "Our DFT code, r²SCAN single point with density of states (8 atoms, 108 k-points, 864-point k-mesh for the density of states): 29 s on 4 vCPUs (Intel Xeon).", "Our DFT code, r²SCAN+SOC single point with density of states (8 atoms, 108 k-points, 864-point k-mesh for the density of states): 32 s on 16 vCPUs (AMD EPYC).", "Together these used 27 vCPU-minutes."]}}